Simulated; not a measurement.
{"step": "Si3H8* → SiH3SiH2* + SiH3*", "covered_by": "(Cp)*, 6 in the cell, or 3.6 a nm²", "abbreviations": {"Cp": "cyclopentadienyl, C5H5"}, "face": "tetragonal MoSi₂(112)", "about": "Part of a network of reactions for the thermal atomic layer deposition of MoSi2 on itself. The slab was cut from the crystal at rev-vdW-DF2's lattice (a = 3.215, c = 7.867 Å), and is 8.3 Å thick, with its lowest 57% of atoms held and Si outermost. In rev-vdW-DF2 it had the lowest surface energy of 19 endings of 9 low-index faces that aren't polar, each in its smallest cell, at chemical potentials midway between those of the film's equilibria with its two neighbouring solids. In rev-vdW-DF2's tests of this slab with Cl, CO and an adatom, a finer k-mesh than the energies' moved an energy of adsorption by up to 0.02 eV (1.8%), a wider cell (where the site was the same) by 0.03 eV (2.3%), and more held layers by 0.09 eV (7.4%), where the percentages are of those energies' mean size. Its outer atoms shift off their symmetric places, in patterns that lie within 0.02 eV a cell of one another. The film is taken to be this form of the crystal, though it may grow in another, or be amorphous.", "method": "Plane-wave PAW DFT in our DFT code. rev-vdW-DF2 made the structures and vibrations, from starts that learned potentials proposed, and r²SCAN+rVV10, optB88-vdW and RPBE are single points on those structures. optB88-vdW is close kin to rev-vdW-DF2, so their agreement shows little. RPBE has no dispersion, so it binds large fragments too weakly, to the slab and to each other. A star marks what is adsorbed. Energies are electronic, with no zero-point energy unless they say so. PET-MAD ran with D3 dispersion. The slab is Mo32Si80, with its lowest 64 atoms held, in a cell of 1.65 nm² by 27.5 Å, with a dipole correction. Its k-mesh is 2×2 shifted for structures and 2×2 shifted for energies, which are extrapolated from a Gaussian smearing of 0.2 eV. Each energy had a search for lower electronic states. rev-vdW-DF2's also tested for a magnet, and the other methods have spin only where it found one. In a bond or a structure the slab's atoms are marked (s) and the layer's (l), and z is from the slab's highest atom under the layer alone. Atoms count as bonded within 1.22 times the sum of their covalent radii plus 0.1 Å, and hollows of different stacking aren't told apart. Wavenumbers are with the slab held still, so by the reduced mass the stretch of a bond to one of its atoms is too low, by up to about half where that atom is much the lighter. The layer is held still too, so the stretch of a heavy atom's bond to one of its light atoms can be several times too low. The layer's copies are spectators, and whatever the equation names is added to them. Every structure has that same count, which stay whole on the slab but are arranged anew, and its energy is taken against the layer alone, as its own search arranged it, which needn't be the lowest way. What is added can squeeze the spectators into the rest of a small cell, which can cost more than on a wide face at this coverage. Only a metal atom that is added, bare or in a complex, may bond to spectators, and not if one of its ligands is their like. Any other bond to one counts as another species, and so as another step. Whether such a layer would form, or last at a process's temperature, isn't tested here. Each reactant and product is at its lowest found, in a cell of its own with the whole layer. But Si3H8* was sought by landing the free molecule, so a lower form may lie behind a barrier. A path may pass through such a form, and the values still count from the given one.", "the_layer_alone_in_rev-vdW-DF2": {"copies_by_their_bonds": {"C to 1 Si": 6}}, "search": "The learned potential PET-MAD began 18 scans and 40 guesses with the bonds half made, tried tops in 112 further arrangements of the spectators, and refined the lowest. DFT tried 2 of its lowest paths, and a lower one may exist. Moves between sites, of the spectators too, are taken to be faster than the step.", "known_errors": ["Against 15 barriers of small molecules on Ru, Rh, Ir and NiAl, derived from measurements (three are those of functionals that match molecular beams, one of them RPBE), the mean absolute error was 0.41 eV (46% of the mean size) in rev-vdW-DF2, 0.50 (55%) in r²SCAN+rVV10, 0.35 (39%) in optB88-vdW and 0.16 (18%) in RPBE. On average rev-vdW-DF2 put the 7 from the gas 0.56 eV (77%) too low, the 5 splittings on the surface 0.29 eV (31%) too low and the 3 recombinations 0.28 eV (22%) too high. In rev-vdW-DF2, 29 differences between them of over 0.2 eV (0.87 on average) were 58% off, and 86% had the right sign. So rev-vdW-DF2 missed our pass mark (0.2 eV and 25%, with differences under 50% off and 85% right in sign). RPBE met it. Trends between faces are barely tested. No measured case had a halogen, a precursor or a large ligand, or was on Mo or a silicide.", "That check is of clean faces. Among spectators only two values were checked, water's binding among O on Ru and CO's barrier to burning among O on Rh (with 0.44 of a layer, against the measured 0.5), and the mean absolute error was 0.18 eV (20% of the mean size) in rev-vdW-DF2, 0.33 (37%) in r²SCAN+rVV10, 0.18 (21%) in optB88-vdW and 0.27 (30%) in RPBE. These are too few for a pass.", "A lower arrangement may exist. A fragment that is no step's reactant has seldom had such a start.", "Of 161 random states and tops on covered faces, a search twice as long from another seed found one lower by over 0.1 eV for 29 (18%), by 1.12 eV at most, and only a higher one for 25. It found one for 1 of the 2 that had none.", "In 14 random cases with no spin in the narrower cells, VASP's r²SCAN+rVV10 gave the saddles' heights over their two ends within 0.008 eV of this program's on average (1.0% of their mean size), and 0.04 eV at worst."], "outcome": "The top is a saddle that was converged on DFT's forces, with a negative curvature along its mode. DFT relaxations from its two sides gave the structures before and after it. Those could stop at 0.05 eV/Å, so either may be a shelf and no true minimum.", "top_above_the_reactants_eV": {"covered": {"rev-vdW-DF2": 1.65, "r²SCAN+rVV10": 1.71, "optB88-vdW": 1.74, "RPBE": 2.56, "range": "0.91 eV, 48% of their mean size (0.09 eV without RPBE)"}, "clean": {"rev-vdW-DF2": 0.53, "r²SCAN+rVV10": 0.5, "optB88-vdW": 0.63, "RPBE": 0.76}}, "top_above_the_free_molecule_eV": {"covered": {"rev-vdW-DF2": 1.24, "r²SCAN+rVV10": 1.28, "optB88-vdW": 1.17, "RPBE": 2.92, "range": "1.75 eV, 106% of their mean size (0.11 eV without RPBE)", "signs": "agree"}, "clean": {"rev-vdW-DF2": -0.02, "r²SCAN+rVV10": -0.03, "optB88-vdW": -0.01, "RPBE": 1.03}}, "top_above_the_products_eV": {"covered": {"rev-vdW-DF2": 1.53, "r²SCAN+rVV10": 1.79, "optB88-vdW": 1.49, "RPBE": 1.36, "range": "0.43 eV, 28% of their mean size (0.30 eV without RPBE)"}, "clean": {"rev-vdW-DF2": 1.84, "r²SCAN+rVV10": 1.97, "optB88-vdW": 1.93, "RPBE": 2.11}}, "reaction_energy_eV": {"covered": {"rev-vdW-DF2": 0.13, "r²SCAN+rVV10": -0.08, "optB88-vdW": 0.25, "RPBE": 1.2, "range": "1.28 eV, 308% of their mean size (0.33 eV without RPBE)", "signs": "differ"}, "clean": {"rev-vdW-DF2": -1.31, "r²SCAN+rVV10": -1.47, "optB88-vdW": -1.29, "RPBE": -1.36}}, "rise_of_the_top_from_the_clean_face_eV": {"rev-vdW-DF2": 1.26, "r²SCAN+rVV10": 1.31, "optB88-vdW": 1.18, "RPBE": 1.89, "range": "0.71 eV, 50% of their mean size (0.13 eV without RPBE)", "signs": "agree"}, "rates": {"about": "By transition-state theory, at kT/h over the highest in free energy of the top and the two sides, with no tunnelling, diffusion or count of equivalent paths. Where two fragments meet, a constant is per site, and is to be multiplied by both coverages. The adsorbate's atoms vibrate harmonically on a rigid slab, with imaginary modes and those under 50 cm⁻¹ raised to that, which understates the entropy of what is loosely bound. They leave out the layer's own vibrations and the entropy of its arrangements.", "°C": [200, 300, 400], "forward": {"rev-vdW-DF2_zero_point_change_to_the_top_eV": -0.04, "rev-vdW-DF2_prefactor_over_the_top_at_300_°C_per_s": "1.4e+11", "log10_rate_constant_per_s": {"rev-vdW-DF2": [-6.0, -3.0, -0.9], "r²SCAN+rVV10": [-6.6, -3.5, -1.3], "optB88-vdW": [-6.9, -3.8, -1.5], "RPBE": [-15.7, -11.0, -7.7], "range": [9.7, 8.0, 6.8], "range_without_RPBE": [0.9, 0.8, 0.6]}}, "backward": {"rev-vdW-DF2_zero_point_change_to_the_top_eV": -0.05, "rev-vdW-DF2_prefactor_over_the_top_at_300_°C_per_s": "2.2e+13", "log10_rate_constant_per_s": {"rev-vdW-DF2": [-2.4, 0.4, 2.3], "r²SCAN+rVV10": [-5.2, -1.9, 0.4], "optB88-vdW": [-2.1, 0.7, 2.6], "RPBE": [-0.7, 1.8, 3.6], "range": [4.5, 3.7, 3.2], "range_without_RPBE": [3.1, 2.6, 2.2]}}, "from_the_gas": {"about": "Of an ideal gas that is trapped at every collision, and then either leaves or takes this step, on 15 sites a nm². It assumes a free way to where the path begins, which may be a ready hole in the layer, so the real chance may be orders of magnitude lower.", "collisions_per_site_and_s_at_10_Pa": [8400.0, 7600.0, 7000.0], "log10_chance_per_collision_if_the_way_in_is_free": {"rev-vdW-DF2": [-19.2, -16.7, -15.0], "r²SCAN+rVV10": [-19.6, -17.1, -15.3], "optB88-vdW": [-18.4, -16.1, -14.4], "RPBE": [-37.0, -31.5, -27.6], "range": [18.6, 15.4, 13.2], "range_without_RPBE": [1.2, 1.0, 0.9]}}}, "in_rev-vdW-DF2": {"apart": {"Si3H8*": "it lies clear of the slab", "SiH3SiH2*": "Si to 1 Si", "SiH3*": "Si to 1 Mo and 1 Si; H to 1 Si"}, "along_the_path": {"before": {"eV_against_the_top_on_the_structures_mesh": -1.1, "parting_Si5–Si8_Å": 2.35, "bonded": "it lies clear of the slab"}, "top": {"eV_against_the_top_on_the_structures_mesh": 0.0, "parting_Si5–Si8_Å": 2.57, "bonded": "Si to 1 Si (×2)"}, "after": {"eV_against_the_top_on_the_structures_mesh": -1.13, "parting_Si5–Si8_Å": 4.31, "bonded": "Si to 1 Si (×2)"}}, "at_the_top": {"bonds_to_the_slab_Å": {"Si5–Si(s)": [2.68], "Si8–Si(s)": [2.7]}, "own_bonds_Å": {"Si1–H2": 1.5, "Si1–H3": 1.49, "Si1–H4": 1.5, "Si1–Si5": 2.39, "Si5–H6": 1.5, "Si5–H7": 1.5, "Si5–Si8": 2.57, "Si8–H9": 1.51, "Si8–H10": 1.5, "Si8–H11": 1.52}, "bader_charge_e": -0.03, "bader_charges_e": {"Si1": 1.91, "Si5": 1.15, "Si8": 1.96}, "work_function_eV": {"the_layer_alone": 4.54, "with_it": 4.65}, "wavenumbers_cm-1": "220i 58 67 106 137 139 181 187 211 358 369 421 443 490 559 589 641 663 674 727 832 884 908 913 925 1874 2030 2101 2109 2123 2130 2142 2154", "to_the_nearest_spectators_Å": ["H9–H(l) 1.87", "H6–H(l) 2.13", "H9–H(l) 2.59"], "structure_Å": "Si1 0.00 0.00 4.82; H2 -0.17 1.29 5.56; H3 1.45 -0.34 4.76; H4 -0.70 -1.09 5.58; Si5 -0.93 0.19 2.62; H6 -2.40 0.24 2.89; H7 -0.50 1.59 2.33; Si8 0.46 -1.87 1.98; H9 1.59 -0.89 1.83; H10 0.63 -2.56 3.31; H11 -0.68 -2.50 1.22; Si(s) -1.18 0.02 -0.04; Si(s) 1.85 -3.05 -0.01; H(l) 1.86 0.88 2.38; H(l) -3.95 -1.12 2.34; H(l) 3.95 0.20 1.84"}}, "notes": ["Some of the clean face's values are from a cell of another width.", "In RPBE the reactant lies above the free molecule at this structure, so barriers and rates from that state mean little there."], "run_times": ["a search for a fragment's layers with the learned potential PET-MAD (212 atoms): 7,600 s on 16 vCPUs (AMD EPYC).", "anneals by molecular dynamics, and relaxations with a learned potential, and not DFT (172 atoms): 122 s on one shared H100.", "relaxations with a learned potential, and not DFT (172 atoms): 3 s on one shared H100.", "rev-vdW-DF2 relaxation of a slab in our DFT code, 5 runs (172 atoms): 268 to 617 s each on 16 vCPUs (AMD EPYC).", "rev-vdW-DF2 single point on a slab in our DFT code, with a search for lower electronic states, 3 runs (172 to 183 atoms): 104 to 389 s each on 16 vCPUs (AMD EPYC, Intel Xeon).", "a search for a fragment's poses with the learned potential PET-MAD (123 atoms): 617 s on 16 vCPUs (AMD EPYC).", "a search for a step's saddles with the learned potential PET-MAD, 2 runs (123 to 183 atoms): 2,059 to 5,013 s each on 16 vCPUs (AMD EPYC, Intel Xeon).", "a search for a fragment's poses among spectators with the learned potential PET-MAD (183 atoms): 1,495 s on 16 vCPUs (Intel Xeon).", "rev-vdW-DF2 search for a saddle and its ends in our DFT code, with the learned potential PET-MAD choosing the steps (183 atoms): 1,642 s on 16 vCPUs (Intel Xeon).", "r²SCAN+rVV10 single point on a slab in our DFT code, with a search for lower electronic states, 2 runs (172 to 183 atoms): 197 to 201 s each on 16 vCPUs (AMD EPYC, Intel Xeon).", "optB88-vdW single point on a slab in our DFT code, with a search for lower electronic states, 2 runs (172 to 183 atoms): 37 to 65 s each on 16 vCPUs (AMD EPYC).", "RPBE single point on a slab in our DFT code, with a search for lower electronic states, 2 runs (172 to 183 atoms): 59 to 69 s each on 16 vCPUs (AMD EPYC, Intel Xeon).", "rev-vdW-DF2 force constants of an adsorbate by finite differences in our DFT code, 2 runs (183 atoms): 590 to 794 s each on 16 vCPUs (AMD EPYC, Intel Xeon)."]}